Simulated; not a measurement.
{"formula": "CuRh3O6", "space_group": "Cmmm", "property": "relaxed structure and formation energy", "method": {"name": "r²SCAN", "program": "dft", "known_error": "On oxides and halides in our tests, it missed measured formation enthalpies by 0.07 eV per atom and volumes by 1% on average. Its competing phases and elements may have used any of our builds. Put on one zero, their energies agreed within 0.13 meV per atom in nine of ten, but about one magnetic run in fifty ended in another state."}, "notes": ["A learned potential took the relaxation's first steps, and DFT finished it. No distortion of lower symmetry was looked for, except any that an order of spins or orbitals brings, so the crystal may be unstable against one.", "The hull is built from a list of measured and predicted phases of these elements, in the same method. Most of those were relaxed by a learned potential and then loosely by DFT, which in a few left the potential's cell as it was.", "In our tests the cohesive energies of 22 transition metals missed by 0.4 eV per atom on average, and a compound carries its elements' errors in proportion.", "The states at the Fermi level are averaged over about 0.1 eV.", "A label such as Rh1 counts that element's sites, in the structure's order.", "The formation energy is relative to fcc Cu, fcc Rh and O₂ molecules.", "Our list of phases has no other structure of this formula, so none was compared.", "r²SCAN binds monovalent Cu in oxides too weakly against divalent Cu and the metal, by about 0.1 eV for each Cu atom in our test against measurement. So it makes Cu₂O unstable against CuO and Cu, though the real one is stable.", "Without a U, r²SCAN can turn an insulating oxide or halide with moments into a metal.", "r²SCAN can give a metal moments that are too large, or that the real one lacks, and can choose the wrong order."], "caution": "Some of these results are doubtful; see the notes after them.", "structure": {"cell": {"a": 7.225, "b": 9.923, "c": 3.031}, "sites": [["Cu", "2a", 0, 0, 0], ["Rh", "2b", 0.5, 0, 0], ["Rh", "4f", 0.25, 0.25, 0.5], ["O", "4j", 0, 0.1394, 0.5], ["O", "8p", 0.1828, 0.3635, 0]], "relaxed_in": "r²SCAN", "before_relaxation": {"source": "a calculated one from the Open Quantum Materials Database", "space_group": "Cmmm", "cell": {"a": 7.233, "b": 9.998, "c": 3.057}, "sites": [["Cu", "2a", 0, 0, 0], ["Rh", "2b", 0.5, 0, 0], ["Rh", "4f", 0.25, 0.25, 0.5], ["O", "4j", 0, 0.1401, 0.5], ["O", "8p", 0.1854, 0.3645, 0]]}}, "values": {"formation_energy_eV_per_atom": -0.828, "energy_above_hull_meV_per_atom": 69, "cohesive_energy_eV_per_atom": 4.55, "band_gap_eV": 0.0, "states_at_fermi_level_per_eV_per_atom": 0.43, "unenhanced_sommerfeld_coefficient_mJ_per_K2_per_mol_of_atoms": 1.02, "density_g_per_cm3": 7.16, "volume_Å3_per_atom": 10.87, "magnetic_order": "antiferromagnetic", "kind_of_order_is_decided_in_this_method": false, "net_moment_μB_per_formula_unit": 0.0, "dimensions_of_bonding": 3, "is_polar": false, "nearest_neighbours_Å": {"Rh–O": 1.89, "Cu–O": 2.05}, "neighbours": {"Cu": "8 O (4 at 2.05 and 4 at 2.66 Å)", "Rh1": "4 O at 1.89 Å and 2 Rh at 3.03 Å [RhO₄ square]", "Rh2": "6 O (4 at 1.95 and 2 at 2.11 Å) [RhO₆ octahedron, angles 78 to 102°]", "O1": "2 Cu at 2.05 Å and 2 Rh at 2.11 Å", "O2": "3 Rh (1 at 1.89 and 2 at 1.95 Å) and 1 Cu at 2.66 Å"}, "shortest_distances_of_other_pairs_Å": {"Cu–Cu": 3.03, "Cu–Rh": 3.42}, "lowest_mixture_of_other_formulas": [{"formula": "CuRh2O4", "space_group": "Pnma", "share_of_atoms": 0.7, "formation_energy_eV_per_atom": -0.871, "structure_is_by_analogy": true}, {"formula": "RhO2", "space_group": "P4_2/mnm", "share_of_atoms": 0.3, "formation_energy_eV_per_atom": -0.956, "structure_is_from": "the Materials Project"}], "energy_above_that_mixture_meV_per_atom": 69}, "notes_on_the_results": {"notes": ["Through its 8 O, Cu shares edges with 2 Cu and 10 Rh. Through its 4 O, Rh1 shares edges with 2 Cu, and corners with 8 Rh (Rh–O–Rh 126°). Through its 6 O, Rh2 shares edges with 4 Cu and 2 Rh, and corners with 6 Rh (Rh–O–Rh 117 to 126°).", "The magnetic order is undecided, since the lowest states are too close to rank with confidence."]}, "run_times": {"relaxation_and_ground_state": ["The learned potential PET-MAD, first guess at the structure, which DFT may not use (10 atoms): 15 s on 4 vCPUs (AMD EPYC).", "r²SCAN single point, 14 runs: from 9 s (10 atoms, 168 k-points, light settings) to 34 s (10 atoms, 96 k-points, spin-polarised) on 4 vCPUs (AMD EPYC), summing to 4.5 min.", "r²SCAN single point, 9 runs (spin-polarised): from 9 s (20 atoms, 96 k-points, light settings) to 88 s (40 atoms, 256 k-points) on 16 vCPUs (AMD EPYC), summing to 3.6 min.", "r²SCAN relaxation, 4 runs (spin-polarised): from 15 s (10 atoms, 360 k-points, 5 steps) to 73 s (40 atoms, 96 k-points, 6 steps) on 16 vCPUs (AMD EPYC), summing to 2.8 min.", "r²SCAN single point with band energies (20 atoms, 8×8×8 k-mesh, bands at 188 k-points, spin-polarised): 52 s on 16 vCPUs (AMD EPYC).", "Together these used 2.2 vCPU-hours."]}}